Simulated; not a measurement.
{"formula": "Ti0.5Sc0.5Rh3", "space_group": "Pm-3m", "property": "random alloy", "of": {"alloy": "Ti1-xScxRh3", "x": 0.5}, "method": {"name": "r²SCAN on a special quasirandom cell of 64 atoms, at 0 K and without the entropy of mixing", "program": "The DFT code, and icet 4.0 for the arrangement", "known_error": "We have no test on such alloys, and in our tests on eight alloys of two metals, the mixing energy missed the measured or fitted one by 17 meV per atom on average, and by 48 in Cu–Au."}, "notes": ["Neither end member was found to have moments, and the cell was calculated without spin.", "The distances are means over each shared site's 12 nearest atoms."], "structure": {"cell": {"a": 3.859}, "sites": [[{"Ti": 0.5, "Sc": 0.5}, "1a", 0, 0, 0], ["Rh", "3c", 0, 0.5, 0.5]], "relaxed_in": "r²SCAN", "starting_structure": "one between the relaxed TiRh3 and ScRh3, both begun in the structure of TiRh3, which is a measured one from the Crystallography Open Database"}, "values": {"mixing_energy_meV_per_atom": 2.9, "interaction_parameter_eV_per_shared_site": 0.046, "formation_energy_eV_per_atom": -0.656, "density_g_per_cm3": 10.26, "volume_Å3_per_atom": 14.37, "volume_above_vegards_law_percent": 0.1, "mean_nearest_neighbour_distances_Å": {"Ti–Rh": 2.7, "Sc–Rh": 2.76}}, "ground_state": {"method": "r²SCAN", "program": "dft", "energy_above_hull_meV_per_atom": 3}, "notes_on_the_results": {"notes": ["The mixing energy takes the end members on the cell's own k-points, and would be 1.7 meV per atom with them on their usual meshes. In our tests on small cells of metals, the k-points left errors of up to 4 meV per atom in the mixing energy.", "The structure is the supercell's average, in TiRh3's symmetry, and the atoms lie up to 0.07 Å from its sites. A learned potential took the relaxation's first steps, and DFT finished it.", "The formation energy is relative to hcp Sc (ferromagnetic in r²SCAN, unlike the real metal; the moments lower it by about 40 meV per atom), ω-Ti (lower in r²SCAN than its usual form) and fcc Rh.", "Another structure of this formula, one built by analogy with a form of ScTiPt₆, in space group P4/mmm, lies 2 meV per atom below the crystal, which counts as a tie, and has nearly the same volume."]}, "run_times": {"this_property": ["r²SCAN single point, 35 runs: from 4 s (4 atoms, 256 k-points, spin-polarised) to 23 s (8 atoms, 432 k-points, spin-polarised, light settings) on 4 vCPUs (AMD EPYC), summing to 4.8 min.", "r²SCAN single point (64 atoms, 5×5×5 k-mesh): 5.1 min on 16 vCPUs (AMD EPYC).", "r²SCAN relaxation, 4 runs (4 atoms): from 5 s (686 k-points, 5 steps) to 12 s (3,456 k-points, 4 steps) on 4 vCPUs (AMD EPYC), summing to 32 s.", "r²SCAN relaxation (64 atoms, 48 k-points, 4 steps): 3.3 min on 16 vCPUs (AMD EPYC).", "r²SCAN single point with band energies, 2 runs (4 atoms, bands at 140 k-points): 5 s (864 k-points) and 5 s (686 k-points) on 4 vCPUs (AMD EPYC).", "The learned potential PET-MAD, first guess at the structure, which DFT may not use (4 atoms): 18 s on 4 vCPUs (AMD EPYC).", "The learned potential PET-MAD, relaxations of the shaken end members, with the choice of their supercell (64 atoms): 39 s on 4 vCPUs (AMD EPYC).", "icet and the learned potential PET-MAD, search for a special quasirandom structure, and its relaxation to start DFT from (64 atoms): 28 s on 4 vCPUs (AMD EPYC).", "Together these used 2.7 vCPU-hours.", "Its runs, timed or not, include those on its pure end members."]}}